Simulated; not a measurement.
{"formula": "CuMg2GaSe4", "space_group": "I-42m", "property": "Pockels effect", "method": {"name": "r²SCAN perturbation theory for χ⁽²⁾, the Raman tensors, the Born charges and the vibrations at Γ, in a clamped cell at 0 K and at low optical frequency", "program": "The DFT code, with our own scripts for combining those by Veithen, Gonze and Ghosez's formula", "known_error": "In our tests on three crystals whose gaps in r²SCAN are under 1.5 eV, CdSe's r was 0.9 times the measured one, GaAs's 1.4 times, and CuCl's had the wrong sign."}, "notes": ["r is in Voigt's notation, with x, y and z along a, b and c. Symmetry gives the entries that aren't listed, and all change sign in the inverted crystal.", "Each largest value is over all polarisations of the light and directions of the field. The field's sense, which isn't given, is the one that makes r positive, and its parts' signs follow that.", "A field E changes the refractive index n by −n³rE/2.", "Copper's filled 3d levels lie too high in r²SCAN, which often makes the gap far too narrow, so the electrons' response may be several times too large.", "A direction in square brackets is a lattice vector's.", "The remaining notes are on the crystal's structure and ground state.", "r²SCAN puts Cu's and Ag's filled d levels too high, so such a compound's gap is typically 0.6 to 1.1 eV too narrow, and can close."], "values": {"largest_r_pm_per_V": 1.36, "largest_n3r_pm_per_V": 21.7, "largest_n3r_over_the_permittivity_along_the_field_pm_per_V": 2.58, "of_the_largest_r": {"light_polarised": "along [110]", "field": "along c", "electrons_part_pm_per_V": 0.45, "ions_part_pm_per_V": 0.92, "clamped_permittivity_along_the_field": 8.39, "vibrations_that_give_most": [{"frequency_cm-1": 160, "part_pm_per_V": 1.64, "kinetic_energy": "57% on Se and 33% on Cu"}, {"frequency_cm-1": 232, "part_pm_per_V": -0.53, "kinetic_energy": "53% on Ga and 47% on Se"}]}, "r_pm_per_V": {"r63": 1.36, "r41": 0.3}, "electrons_parts_pm_per_V": {"r63": 0.45, "r41": 0.49}, "ions_parts_pm_per_V": {"r63": 0.92, "r41": -0.19}, "refractive_indices_for_light_polarised": {"across c": 2.513, "along c": 2.405}}, "structure": {"cell": {"a": 5.779, "c": 11.509}, "sites": [["Cu", "2a", 0, 0, 0], ["Mg", "4d", 0, 0.5, 0.25], ["Ga", "2b", 0, 0, 0.5], ["Se", "8i", 0.2481, 0.2481, 0.3837]], "relaxed_in": "r²SCAN", "starting_structure": "a calculated one, made by putting other elements into a structure from the Materials Project or the Crystallography Open Database and relaxing it with the learned potential PET-OMat"}, "ground_state": {"method": "r²SCAN", "program": "dft", "energy_above_hull_meV_per_atom": 30, "magnetic_order": "none"}, "notes_on_the_results": {"notes": ["The electrons' response keeps r²SCAN's own gap, which is about 1.4 eV on its k-mesh, though a mesh can miss the band edges. The cell is clamped, as above its acoustic resonances, so the part that a piezoelectric strain adds is left out.", "The product n³r is largest for about the same light and field as r.", "The ratio of n³r to the clamped permittivity along the field is largest for about the same light and field as r."]}, "run_times": {"this_property": ["r²SCAN DFPT Raman tensors and χ⁽²⁾ with their ground state (8 atoms, 4×4×4 k-mesh, 9×9×9 k-mesh for the density and further k-points of its own for the field's response): 4.0 min on 16 vCPUs (AMD EPYC).", "r²SCAN DFPT Γ-point phonons, permittivity and Born charges with their ground state (8 atoms, 147 k-points, further k-points of its own for the field's response): 2.2 min on 4 vCPUs (Intel Xeon 6975P-C).", "Together these used 73 vCPU-minutes."]}}